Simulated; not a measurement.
{"formula": "Mn3Cr4CmO12", "space_group": "Im-3", "property": "orbital make-up of the electronic states", "method": {"name": "r²SCAN+U (U = 1.7 eV on Mn and 1 eV on Cr), with Löwdin's projections of the states", "program": "our DFT code", "known_error": "In our tests on eleven compounds of Cr to Ni, VASP's U, which acts on other orbitals than our DFT code's, gave the d states 1 to 9 points more of the valence edge, in one made the lowest empty state another band's, and moved the d states' centre up by up to 0.4 eV and the anion's p down by up to 0.6 in the five where those were compared, while another choice of orbitals often changes a share by 10 to 60% of itself."}, "notes": ["Our DFT code projects the states on free atoms' orbitals, made orthogonal by Löwdin's method, and our own script averages over energy, so counts and shares are approximate.", "A shell's centre is the mean energy of the middle 80% of its filled states, over all its element's atoms, and its marks are the means around their 10% and 90% points. Its count includes its share of the bonds, so a formally empty shell has one too.", "What a shell has below the lowest energy that is counted, as in the 2s bands of N, O and F, is left out, so its count can be short.", "Energies are from the valence-band top, and states are counted down to −12 eV. A shell may have gaps between its marks, so its centre is a mean and needn't be a level. Weight in a distant band can pull a mark far out, and the centre too.", "The U lowers the filled states of the shell that it acts on and raises the empty ones, so these figures depend on its size.", "In reality the 5f states of Cm are much changed by spin–orbit coupling and by correlation, which are left out, so their figures are only a rough guide.", "The shares of the highest filled and the lowest empty state are means over any states that are degenerate with them. Those within 0.3 eV can differ, since a flatter band nearby can outweigh that state.", "The rest of the states lies in shells that aren't named, such as most elements' outer s, or in no orbital, as between the atoms. Most metals' empty p shells aren't projected on, so their neighbours' counts and shares take in part of that weight.", "The d shell of Cm is wide enough to take in part of the neighbours' states, so its weight in the filled states can be too high.", "The remaining notes are on the crystal's structure and ground state.", "Nearly all the compounds of Cm from which the hull is built are copies of like elements' compounds, so a missing competing phase is likelier than usual.", "In our tests on oxides, the gap in r²SCAN with a U missed measured ones by 0.5 eV on average, and was about as often too wide as too narrow.", "r²SCAN+U can choose the wrong magnetic order, or give one to a crystal that really has none."], "caution": "The crystal's structure or ground state is in some doubt; see the notes after the results.", "values": {"filled_shells": {"Mn 3d": {"electrons_per_atom": 4.9, "centre_eV": -4.29, "lower_mark_eV": -6.3, "upper_mark_eV": -2.2}, "Cr 3d": {"electrons_per_atom": 4.1, "centre_eV": -2.72, "lower_mark_eV": -5.9, "upper_mark_eV": -0.4}, "Cm 6d": {"electrons_per_atom": 1.1, "centre_eV": -4.28, "lower_mark_eV": -6.3, "upper_mark_eV": -1.8}, "Cm 5f": {"electrons_per_atom": 7.1, "centre_eV": -1.76, "lower_mark_eV": -2.9, "upper_mark_eV": -1.1}, "O 2p": {"electrons_per_atom": 5.0, "centre_eV": -3.94, "lower_mark_eV": -6.1, "upper_mark_eV": -1.5}}, "shares_within_0.3_eV_of_the_valence_band_top_percent": {"Cr 3d": 52, "O 2p": 41, "Mn 3d": 2, "Cm 5f": 1, "the rest": 4}, "shares_within_0.3_eV_of_the_conduction_band_bottom_percent": {"Mn 3d": 43, "O 2p": 38, "Cr 3d": 11, "Cm 6d": 1, "the rest": 8}, "shares_of_the_highest_filled_state_percent": {"Cr 3d": 53, "O 2p": 32, "Mn 3d": 5, "the rest": 9}, "shares_of_the_lowest_empty_state_percent": {"Mn 3d": 36, "Cr 3d": 27, "O 2p": 24, "Cm 6d": 1, "the rest": 12}, "other_spins_edge_below_the_valence_band_top_eV": 0.94, "other_spins_edge_above_the_conduction_band_bottom_eV": 0.91, "top_and_bottom_have_opposite_spins": false}, "structure": {"cell": {"a": 7.4}, "sites": [["Mn", "6b", 0, 0.5, 0.5], ["Cr", "8c", 0.25, 0.25, 0.25], ["Cm", "2a", 0, 0, 0], ["O", "24g", 0, 0.1754, 0.3073]], "relaxed_in": "r²SCAN+U (U = 1.7 eV on Mn and 1 eV on Cr)", "starting_structure": "a guess, made by putting other elements into another crystal's structure, with its cell estimated from like compounds, by learned potentials and a fit to DFT's volumes"}, "ground_state": {"method": "r²SCAN+U", "program": "our DFT code", "energy_above_hull_meV_per_atom": 2, "magnetic_order": "ferrimagnetic"}, "notes_on_the_results": {"notes": ["The remaining notes are on the crystal's structure and ground state.", "The electrons with a U may settle in several states, and this is the lowest that a search found in this cell."]}, "run_times": {"this_property": ["Our DFT code, r²SCAN+U single point with density of states (20 atoms, 5×5×5 k-mesh, 11×11×11 k-mesh for the density of states, spin-polarised): 41 s on 16 vCPUs (Intel Xeon)."]}}